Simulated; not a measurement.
{"formula": "ScFeIr", "space_group": "Imma", "property": "magnetocrystalline anisotropy and orbital moments", "method": {"name": "r²SCAN with spin–orbit coupling, in the projected form, by second variation, summed by tetrahedra, without the spins' canting", "program": "dft", "known_error": "On 20 ferromagnetic metals in our tests, given their measured structures and orders, it had the measured easy direction for 16 and the anisotropy constant within a factor of two for 10, but another order can reverse its sign. r²SCAN has no unique form for spins that can tilt. On 60 random magnets with small cells, in the DFT code but with smearing, older PAW data and coarser k-meshes, the spin–orbit part in its multicollinear form, which we trust less, differed from the projected form's by a median of 21%, and had the other sign for 6."}, "notes": ["The anisotropy field is 2K/M, the magnetic hardness is √(K/μ₀M²), and the bound on the energy product is for a coercivity as large as that field.", "With so heavy an element, second variation can be a third off a self-consistent result.", "The anisotropy is for 0 K, and includes the dipolar energy. We haven't tested the orbital moments against measurements.", "The remaining notes are on the crystal's structure and ground state.", "r²SCAN puts the magnetic metals Cr, Fe and Co too low in energy beside many of their compounds, so one that has been made can seem unstable, most of all where that element is among its competing phases.", "r²SCAN can give a metal moments that are too large, or that the real one lacks, and can choose the wrong order."], "values": {"anisotropy_constant_MJ_per_m3": 4.91, "anisotropy_energy_meV_per_magnetic_atom": 1.4, "easy_axis": "a", "hard_axis": "b", "direction_is_clear_of_the_k_point_error": true, "anisotropy_field_T": 20, "magnetic_hardness_parameter": 3.94, "bound_on_the_energy_product_kJ_per_m3": 79, "spin_magnetisation_T": 0.63, "orbital_moments_μB": {"spins along a": {"Sc": -0.017, "Fe": 0.096, "Ir": 0.033}, "spins along c": {"Sc": -0.041, "Fe": 0.079, "Ir": 0.043}}}, "structure": {"cell": {"a": 4.904, "b": 5.428, "c": 7.056}, "sites": [["Sc", "4e", 0, 0.25, 0.6241], ["Fe", "4c", 0.25, 0.25, 0.25], ["Ir", "4a", 0, 0, 0]], "relaxed_in": "r²SCAN", "starting_structure": "a calculated one from the Alexandria database"}, "ground_state": {"method": "r²SCAN", "program": "dft", "energy_above_hull_meV_per_atom": 76, "magnetic_order": "ferromagnetic"}, "notes_on_the_results": {"notes": ["Spin–orbit coupling is added to the collinear state by second variation. In r²SCAN the spin moments within atomic spheres are Sc −0.29, Fe 2.79, Ir 0.33 μB. The magnetic atoms are taken to be those of Fe.", "The easiest direction is a. Spins along c cost 1.44 meV per magnetic atom more, and along b, the hardest, 1.98. The barrier between the first two is K = 4.91 MJ/m³, to within about 0.19 from the k-points and how they are summed.", "In meV per magnetic atom, the energy along c less that along a is made of +1.41 from spin–orbit coupling in second variation with smearing, −0.04 from removing the smearing and +0.07 from the dipolar fields between the atoms (without a sample's shape). Half the change in each element's spin–orbit energy is Sc −0.01, Fe −0.01, Ir +1.33. That splits what two elements cause together equally between them, and would add up to the first part if second order were exact.", "Orbital moments are means over a site's atoms, projected on orthogonalised (Löwdin) atomic orbitals, in second variation, and positive where parallel to the atom's spin.", "The dipolar part is summed over the spin density of the run without spin–orbit coupling. It leaves out each atom's field on itself, taking an atom to be all the points that lie nearest to it.", "In its projected form, r²SCAN sees the spin density only along the direction that is being tested, so a tilt of the spins away from that direction has no exchange field. Symmetry lets the spins cant when they lie along some of these directions. The projected form leaves out the energy of that canting, which can exceed the whole anisotropy, and reverse its sign.", "The finest k-mesh has 11,664 points. The directions' energies are summed on it by tetrahedra, which have no smearing but converge more slowly with the k-mesh. The density, the spin and orbital moments and the elements' shares have a Gaussian smearing of 0.1 eV. The PAW data and the cutoff, of 627 eV, are the defaults of the DFT code."]}, "run_times": {"this_property": ["r²SCAN single point (6 atoms, 432 k-points, spin-polarised): 32 s on 4 vCPUs (Intel Xeon).", "NumPy and SciPy, dipolar sum over the spin density: 4 s on 4 vCPUs (Intel Xeon).", "r²SCAN single point with force-theorem magnetic anisotropy, continued from the converged state, 2 runs (6 atoms, 432 k-points, spin-polarised): 3.9 min (3,456-point k-mesh for the non-self-consistent bands) and 8.6 min (11,664-point k-mesh for the non-self-consistent bands) on 4 vCPUs (Intel Xeon).", "Together these used 53 vCPU-minutes."]}}